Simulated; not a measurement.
{"material": "amorphous Ge₃₀In₆Se₆₄", "family": "selector and phase-change alloys", "design": {"base": "Se", "second": "Ge", "second_percent": 30, "third": "In", "third_percent": 6, "fourth": null, "fourth_percent": 0}, "nominal_atomic_percent": {"Ge": 30.0, "In": 6.0, "Se": 64.0}, "method": "One cell of this glass, which learned potentials quenched from the melt and DFT then relaxed. One cell's values scatter about the glass's. The melts were cooled under a load, which was chosen to bring six trial glasses near their measured densities. So fast a quench leaves more disorder than a real glass has, and the composition may really crystallise or unmix. VASP then calculated the cells in r²SCAN+rVV10 at one k-point, without spin. A cell counts as relaxed if no force is over 0.15 eV/Å. A learned potential proposes how the ions follow a strain or a field, and directions in which it slides are pinned. That can leave one cell's modulus a fifth too high. The moduli are Voigt's averages, an upper bound. Neighbours are counted within 0.4 Å of the sum of their covalent radii but not across four-membered rings, and their means are over the atoms. The mean bond length averages each kind of bond's median. The formation energy is from the elements' crystals and molecules, whose runs had their own cutoff and k-meshes, with no correction. The electrons' responses are plain r²SCAN's. The spectrum is of independent electrons on a finer mesh, with the empty bands raised by HSE06's shift. Tauc's line is fitted where α is 100,000 to 400,000 per cm. The index is at 1550 nm, from that spectrum alone. The index leaves out the defects' absorption, below the Tauc gap or under 0.25 eV in r²SCAN. A nearly gapless cell's index can be a fifth from the others'.", "check_against_measurements": {"summary": "Against measurements on chalcogenide films and glasses, this method's mean error, and its root-mean-square error in a change, were: density 3% low and 4% (32 cases, and 1 with no value); Young's modulus 14% low and 20% (32 cases); index 7% high and 11% (18 cases); dielectric constant κ 4% high and 24% (8 cases, and 2 with no value); Tauc gap 22% low and 29% (27 cases). Over amorphous materials of all sorts, they were 1% high and 2% for 50 bond lengths, and 1% high and 13% for 53 coordination numbers. Between like materials the Tauc gap did no better than predicting no change. There were too few cases to judge dielectric constant κ. No formation energy or thermal conductivity was compared.", "properties": {"density": {"bar": "met", "least_change_taken_as_resolved": "10%"}, "Young's modulus": {"bar": "missed, with an error in a change of 20%, against a bar of 13% and 44% for predicting no change", "least_change_taken_as_resolved": "22%"}, "refractive index": {"bar": "missed, with an error in a change of 11%, against a bar of 3.5% and 22% for predicting no change", "least_change_taken_as_resolved": "13%"}, "mean bond length": {"bar": "missed, with an error in a change of 2.7% among films, against a bar of 2% and 22% for predicting no change", "least_change_taken_as_resolved": "4%"}, "mean coordination number": {"bar": "missed, with an error in a change of 13% (15% among films), against a bar of 10% and 69% for predicting no change", "least_change_taken_as_resolved": "17%"}}, "failed": {"Tauc gap, between like materials": "an error in a change of 29%, against a bar of 9% and 24% for predicting no change"}}, "atoms_in_the_cell": {"Ge": 30, "In": 6, "Se": 64}, "density_g_per_cm3": 4.389, "youngs_modulus_gpa": 17.993, "mean_coordination": 2.76, "mean_bond_length_angstrom": 2.429, "formation_energy_ev_per_atom": -0.248, "bulk_modulus_gpa": 14.252, "shear_modulus_gpa": 6.976, "failures": [], "structure_from_the_learned_potential": {"cubic_cell_side_angstrom": 14.4, "positions_angstrom": {"Ge": [[0.676, 9.758, 0.926], [4.344, 6.452, 1.962], [10.753, 1.515, 1.661], [7.279, 13.28, 5.867], [12.404, 12.747, 11.474], [5.915, 4.282, 11.139], [4.324, 4.526, 4.338], [11.216, 3.795, 8.489], [5.165, 0.943, 10.823], [1.16, 12.378, 2.262], [9.439, 1.732, 5.51], [3.063, 4.82, 13.41], [8.044, 10.25, 7.443], [10.275, 7.228, 7.72], [6.641, 0.991, 14.29], [10.667, 7.529, 0.415], [4.482, 10.655, 6.85], [0.303, 3.78, 12.541], [0.824, 10.674, 11.81], [7.833, 7.34, 2.375], [1.96, 1.266, 10.105], [7.853, 6.536, 10.221], [6.524, 11.675, 13.14], [10.508, 13.109, 4.077], [9.539, 11.981, 12.285], [1.339, 9.471, 8.35], [11.787, 3.996, 0.268], [1.578, 3.155, 6.177], [12.615, 1.365, 9.702], [2.664, 13.061, 9.918]], "In": [[3.353, 6.704, 7.044], [10.346, 5.177, 4.07], [1.193, 1.178, 4.023], [7.634, 8.598, 13.235], [1.261, 9.573, 4.612], [10.234, 9.385, 4.91]], "Se": [[3.392, 6.996, 14.267], [10.493, 2.3, 10.195], [11.477, 7.12, 5.606], [8.193, 12.963, 3.702], [11.801, 5.796, 1.898], [1.319, 12.148, 4.578], [7.269, 1.238, 6.297], [1.558, 0.221, 1.708], [8.005, 6.6, 7.844], [3.081, 11.178, 11.393], [11.591, 6.016, 9.278], [8.321, 6.413, 0.202], [1.443, 3.53, 0.206], [12.98, 2.3, 1.363], [1.57, 4.884, 7.714], [2.384, 11.592, 7.708], [5.41, 13.291, 0.015], [2.643, 6.048, 3.592], [3.212, 0.853, 12.168], [7.929, 5.928, 4.198], [9.723, 3.873, 6.566], [4.984, 13.545, 9.314], [3.79, 8.883, 5.375], [9.291, 2.602, 3.256], [3.622, 2.398, 5.065], [2.965, 8.06, 9.249], [0.371, 8.791, 13.187], [5.51, 6.582, 10.657], [7.705, 9.518, 5.276], [1.184, 0.82, 6.643], [8.618, 12.544, 7.648], [5.429, 5.368, 6.24], [5.032, 12.58, 5.528], [0.43, 8.137, 2.604], [9.108, 8.263, 11.175], [14.016, 10.037, 9.857], [10.304, 9.57, 8.08], [1.929, 4.977, 11.312], [5.721, 8.373, 2.402], [5.203, 3.76, 13.362], [0.067, 12.78, 12.586], [5.069, 2.894, 9.44], [14.395, 8.595, 6.649], [11.86, 11.336, 4.778], [11.284, 0.317, 5.668], [8.294, 4.404, 11.169], [11.308, 10.645, 11.485], [11.032, 13.592, 1.762], [7.254, 1.135, 11.955], [5.418, 4.347, 2.205], [13.162, 2.641, 7.797], [9.638, 8.92, 2.272], [5.331, 9.647, 13.147], [2.7, 10.99, 1.094], [7.559, 12.103, 11.02], [5.947, 9.846, 8.566], [14.208, 1.547, 11.613], [0.103, 3.522, 4.36], [10.716, 14.039, 12.554], [8.614, 11.049, 14.301], [12.728, 13.473, 9.213], [9.745, 2.811, 14.296], [12.67, 5.01, 12.717], [13.54, 11.487, 1.392]]}}, "structure_relaxed_by_dft": {"cubic_cell_side_angstrom": 14.418, "positions_angstrom": {"Ge": [[0.674, 9.785, 0.666], [4.529, 6.542, 1.889], [10.564, 1.164, 1.786], [7.487, 13.332, 6.025], [12.608, 12.721, 11.488], [5.808, 4.33, 11.164], [4.288, 4.508, 4.236], [11.241, 3.778, 8.761], [5.224, 0.962, 11.024], [1.016, 12.51, 1.95], [9.509, 1.808, 5.699], [3.044, 4.931, 13.441], [8.053, 10.263, 7.537], [10.139, 7.134, 7.785], [6.673, 1.112, 0.211], [10.9, 7.638, 0.555], [4.581, 10.732, 6.793], [0.202, 3.903, 12.679], [0.951, 10.556, 11.609], [8.078, 7.339, 2.509], [1.97, 1.333, 10.368], [7.71, 6.598, 10.209], [6.661, 11.736, 13.31], [10.861, 13.129, 4.743], [9.734, 11.975, 12.386], [1.379, 9.58, 8.096], [10.975, 4.137, 14.254], [1.12, 3.202, 5.429], [12.75, 1.441, 10.052], [2.748, 13.059, 9.929]], "In": [[3.213, 6.716, 6.666], [10.759, 5.168, 3.992], [14.168, 1.08, 3.515], [7.695, 8.592, 13.354], [1.449, 9.737, 4.317], [10.421, 9.403, 5.16]], "Se": [[3.583, 7.13, 14.209], [10.509, 2.166, 10.357], [11.563, 7.064, 5.819], [8.645, 13.051, 3.952], [11.975, 5.726, 1.721], [1.442, 12.308, 4.251], [7.316, 1.267, 6.383], [1.128, 0.364, 1.423], [7.844, 6.629, 7.814], [3.211, 11.017, 11.179], [11.297, 6.033, 9.534], [8.527, 6.47, 0.289], [1.372, 3.828, 0.328], [12.277, 2.185, 0.551], [1.136, 5.07, 6.862], [2.503, 11.714, 7.563], [5.512, 13.311, 0.143], [2.764, 6.202, 3.491], [3.242, 0.805, 12.352], [8.226, 5.821, 4.24], [9.886, 3.913, 6.752], [5.144, 13.52, 9.552], [3.95, 9.013, 5.233], [9.502, 2.666, 3.388], [3.188, 2.459, 4.479], [2.881, 8.01, 8.936], [0.442, 8.684, 12.986], [5.355, 6.604, 10.595], [7.838, 9.61, 5.325], [0.589, 0.926, 5.988], [8.7, 12.537, 7.869], [5.314, 5.234, 6.218], [5.253, 12.681, 5.564], [0.632, 8.183, 2.381], [8.917, 8.394, 11.103], [14.092, 10.137, 9.637], [10.267, 9.487, 8.192], [1.883, 4.948, 11.343], [5.972, 8.407, 2.415], [5.124, 3.781, 13.374], [0.29, 12.624, 12.539], [4.977, 2.825, 9.532], [0.069, 8.803, 6.331], [12.174, 11.297, 5.34], [11.272, 0.437, 6.333], [8.185, 4.473, 11.168], [11.436, 10.647, 11.421], [12.011, 13.92, 2.758], [7.248, 1.298, 12.183], [5.544, 4.421, 2.167], [13.49, 3.079, 8.524], [9.853, 8.958, 2.495], [5.416, 9.735, 13.255], [2.595, 11.183, 0.739], [7.716, 12.267, 11.206], [5.928, 9.898, 8.594], [14.285, 1.528, 11.983], [13.846, 3.669, 3.771], [11.03, 13.943, 12.792], [8.778, 10.95, 14.374], [13.027, 13.644, 9.299], [8.888, 14.362, 0.724], [12.585, 5.026, 12.557], [13.42, 11.365, 1.239]]}}, "run_times": ["melt and quench on a learned NEP in LAMMPS, and an anneal on PET-MAD-S 1.6, 6 runs (100 atoms): 1,178 to 1,705 s each on 4 vCPUs (AMD EPYC).", "r²SCAN+rVV10 relaxation in VASP, 6 runs (100 atoms): 537 to 2,840 s each on 16 vCPUs (AMD EPYC).", "r²SCAN response to a field in VASP, 4 runs (100 atoms): 1,456 to 2,818 s each on 16 vCPUs (AMD EPYC).", "r²SCAN+rVV10 force constants in VASP, 4 runs (100 atoms): 499 to 1,047 s each on 16 vCPUs (AMD EPYC).", "r²SCAN+rVV10 elastic constants in VASP, 6 runs (100 atoms): 752 to 1,361 s each on 16 vCPUs (AMD EPYC).", "HSE06 levels in VASP, 4 runs (100 atoms): 189 to 285 s each on 16 vCPUs (AMD EPYC, Intel Xeon).", "r²SCAN optical spectrum in VASP, 4 runs (100 atoms): 496 to 849 s each on 16 vCPUs (AMD EPYC)."]}